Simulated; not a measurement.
{"material": "amorphous Sr₀.₉Si₀.₁O₁.₁ on GaN", "family": "amorphous insulators on GaN and silicon carbide", "design": {"channel": "GaN", "host": "Sr", "guest": "Si", "share": 0.1, "nitrogen": 0}, "what": "one periodic stack of amorphous Sr₀.₉Si₀.₁O₁.₁ and GaN(0001), with two interfaces", "formula": "Ga120Sr46H18N120O65Si5", "method": "Quenched from the melt with the learned potential PET-MAD, and partly relaxed in r²SCAN with the channel's inner planes held. The barriers use this stack's line-up, HSE06 edges for the channel, and dielectric-dependent PBE0 edges for the vibrating glass. The channel is two mirrored halves, whose backs are capped with hydrogen and face each other across a gap.", "check_against_measurements": {"summary": "Barriers for holes were compared with 18 photoemission values from three groups, mostly of simple oxides on GaN. A change of insulator within one group's values was 0.63 eV off, against 1.03 eV for predicting no change, but among the metal oxides alone it was hardly better than predicting no change. Barriers for electrons failed the same check (1.6 eV off, no better than no change), and oxynitrides, the interface's own dipole and the other properties are unchecked.", "properties": {"barrier for holes": {"bar": "missed, with an error in a change of 0.63 eV, where 0.5 was allowed and predicting no change gives 1.03", "least_change_taken_as_resolved": "0.65 eV"}}, "failed": {"barrier for electrons": "an error in a change of 1.63 eV, against a bar of 0.50 and 1.60 for predicting no change"}}, "known_limit": "Against 12 measured cases on GaN and SiC, ten of this method's conduction edges were within about 0.8 eV, as often high as low. MgO's was about 3 eV too low, and that of an oxide of Al and Ti 1.5 eV too high. So a change in the barrier for electrons between insulators was no better than predicting none.", "caveats": ["By our own rule, a cell is partly crystallised if its cations' strongest Bragg peak is over half a perfect crystal's. Glassy ones have 0.15 to 0.4 of it, and some lie between.", "The hybrid's gaps of these glasses can miss those of real films by about 2 eV either way. Silica's is 9.9 eV against a measured 8.9 (Afanas'ev and Stesmans, 2000), and MgO's barriers on GaN are 2.3 eV for holes and 0.1 for electrons, against a measured 1.2 and 2.8 (Supardan and colleagues, 2019)."], "quench_ps": 13.8, "partly_crystallised": false, "strongest_bragg_peak_of_the_cations": 0.201, "barriers_ev": {"electrons": 1.433, "holes": 0.131}, "r2scan_gap_at_one_k_point_ev": 1.572, "largest_force_left_ev_angstrom": 0.063, "structure_from_learned_potential": {"lattice_angstrom": [[9.567, 5.524, 0.0], [-9.567, 5.524, 0.0], [0.0, 0.0, 51.091]], "sites_fractional": [["Ga", 0.0118, 0.512, 0.5531], ["Ga", 0.1613, 0.8444, 0.5517], ["Ga", 0.0006, 0.0052, 0.5504], ["Ga", 0.1737, 0.3301, 0.5513], ["Ga", 0.3383, 0.6695, 0.5498], ["Ga", 0.344, 0.1734, 0.5512], ["Ga", 0.5024, 0.5014, 0.5383], ["Ga", 0.6709, 0.8375, 0.5474], ["Ga", 0.4976, 0.9941, 0.5471], ["Ga", 0.6783, 0.3302, 0.5521], ["Ga", 0.8212, 0.6524, 0.5511], ["Ga", 0.8358, 0.1703, 0.5424], ["N", 0.1749, 0.6784, 0.5382], ["N", 0.3349, 0.0037, 0.5371], ["N", 0.1735, 0.166, 0.5371], ["N", 0.3328, 0.5017, 0.5359], ["N", 0.5019, 0.8304, 0.5352], ["N", 0.5125, 0.3373, 0.5365], ["N", 0.6689, 0.671, 0.5352], ["N", 0.8344, 0.0026, 0.535], ["N", 0.6644, 0.1619, 0.5353], ["N", 0.84, 0.4977, 0.5377], ["N", 0.9873, 0.8288, 0.5378], ["N", 0.0076, 0.3386, 0.5386], ["Ga", 0.1675, 0.6692, 0.4996], ["Ga", 0.332, 0.9997, 0.4989], ["Ga", 0.1676, 0.1661, 0.4991], ["Ga", 0.33, 0.5005, 0.4973], ["Ga", 0.4997, 0.8325, 0.4977], ["Ga", 0.5012, 0.3294, 0.4977], ["Ga", 0.6708, 0.6703, 0.4969], ["Ga", 0.8342, 0.9993, 0.4971], ["Ga", 0.665, 0.1662, 0.4973], ["Ga", 0.8345, 0.4997, 0.4995], ["Ga", 0.9984, 0.8325, 0.4995], ["Ga", 0.0032, 0.3369, 0.4987], ["N", 0.0, 0.5, 0.4858], ["N", 0.1667, 0.8333, 0.4858], ["N", 0.0, 0.0, 0.4858], ["N", 0.1667, 0.3333, 0.4858], ["N", 0.3333, 0.6667, 0.4858], ["N", 0.3333, 0.1667, 0.4858], ["N", 0.5, 0.5, 0.4858], ["N", 0.6667, 0.8333, 0.4858], ["N", 0.5, 0.0, 0.4858], ["N", 0.6667, 0.3333, 0.4858], ["N", 0.8333, 0.6667, 0.4858], ["N", 0.8333, 0.1667, 0.4858], ["Ga", 0.0, 0.5, 0.4475], ["Ga", 0.1667, 0.8333, 0.4475], ["Ga", 0.0, 0.0, 0.4475], ["Ga", 0.1667, 0.3333, 0.4475], ["Ga", 0.3333, 0.6667, 0.4475], ["Ga", 0.3333, 0.1667, 0.4475], ["Ga", 0.5, 0.5, 0.4475], ["Ga", 0.6667, 0.8333, 0.4475], ["Ga", 0.5, 0.0, 0.4475], ["Ga", 0.6667, 0.3333, 0.4475], ["Ga", 0.8333, 0.6667, 0.4475], ["Ga", 0.8333, 0.1667, 0.4475], ["N", 0.1667, 0.6667, 0.435], ["N", 0.3333, 1.0, 0.435], ["N", 0.1667, 0.1667, 0.435], ["N", 0.3333, 0.5, 0.435], ["N", 0.5, 0.8333, 0.435], ["N", 0.5, 0.3333, 0.435], ["N", 0.6667, 0.6667, 0.435], ["N", 0.8333, 1.0, 0.435], ["N", 0.6667, 0.1667, 0.435], ["N", 0.8333, 0.5, 0.435], ["N", 0.0, 0.8333, 0.435], ["N", 1.0, 0.3333, 0.435], ["Ga", 0.1667, 0.6667, 0.3967], ["Ga", 0.3333, 1.0, 0.3967], ["Ga", 0.1667, 0.1667, 0.3967], ["Ga", 0.3333, 0.5, 0.3967], ["Ga", 0.5, 0.8333, 0.3967], ["Ga", 0.5, 0.3333, 0.3967], ["Ga", 0.6667, 0.6667, 0.3967], ["Ga", 0.8333, 1.0, 0.3967], ["Ga", 0.6667, 0.1667, 0.3967], ["Ga", 0.8333, 0.5, 0.3967], ["Ga", 0.0, 0.8333, 0.3967], ["Ga", 1.0, 0.3333, 0.3967], ["N", 0.0, 0.5, 0.3841], ["N", 0.1667, 0.8333, 0.3841], ["N", 0.0, 0.0, 0.3841], ["N", 0.1667, 0.3333, 0.3841], ["N", 0.3333, 0.6667, 0.3841], ["N", 0.3333, 0.1667, 0.3841], ["N", 0.5, 0.5, 0.3841], ["N", 0.6667, 0.8333, 0.3841], ["N", 0.5, 0.0, 0.3841], ["N", 0.6667, 0.3333, 0.3841], ["N", 0.8333, 0.6667, 0.3841], ["N", 0.8333, 0.1667, 0.3841], ["Ga", 0.0, 0.5, 0.3458], ["Ga", 0.1667, 0.8333, 0.3458], ["Ga", 0.0, 0.0, 0.3458], ["Ga", 0.1667, 0.3333, 0.3458], ["Ga", 0.3333, 0.6667, 0.3458], ["Ga", 0.3333, 0.1667, 0.3458], ["Ga", 0.5, 0.5, 0.3458], ["Ga", 0.6667, 0.8333, 0.3458], ["Ga", 0.5, 0.0, 0.3458], ["Ga", 0.6667, 0.3333, 0.3458], ["Ga", 0.8333, 0.6667, 0.3458], ["Ga", 0.8333, 0.1667, 0.3458], ["N", 0.1667, 0.6667, 0.3333], ["N", 0.3333, 1.0, 0.3333], ["N", 0.1667, 0.1667, 0.3333], ["N", 0.3333, 0.5, 0.3333], ["N", 0.5, 0.8333, 0.3333], ["N", 0.5, 0.3333, 0.3333], ["N", 0.6667, 0.6667, 0.3333], ["N", 0.8333, 1.0, 0.3333], ["N", 0.6667, 0.1667, 0.3333], ["N", 0.8333, 0.5, 0.3333], ["N", 0.0, 0.8333, 0.3333], ["N", 1.0, 0.3333, 0.3333], ["H", 0.3333, 1.0, 0.3133], ["H", 0.1667, 0.1667, 0.3133], ["H", 0.3333, 0.5, 0.3133], ["H", 0.5, 0.8333, 0.3133], ["H", 0.6667, 0.6667, 0.3133], ["H", 0.6667, 0.1667, 0.3133], ["H", 0.8333, 0.5, 0.3133], ["H", 0.0, 0.8333, 0.3133], ["H", 1.0, 0.3333, 0.3133], ["Ga", 0.9997, 0.5022, 0.9963], ["Ga", 0.1892, 0.8427, 0.0026], ["Ga", 0.0171, 0.0031, 0.9974], ["Ga", 0.1665, 0.3421, 0.0008], ["Ga", 0.3328, 0.6672, 0.0107], ["Ga", 0.3359, 0.1753, 0.0099], ["Ga", 0.5074, 0.5042, 0.9961], ["Ga", 0.6594, 0.8304, 0.9988], ["Ga", 0.4794, 0.9869, 0.0032], ["Ga", 0.661, 0.3218, 0.9957], ["Ga", 0.8392, 0.6707, 0.996], ["Ga", 0.8325, 0.157, 0.9961], ["N", 0.1636, 0.6644, 0.014], ["N", 0.334, 0.0114, 0.0177], ["N", 0.1676, 0.1745, 0.0135], ["N", 0.3409, 0.5031, 0.0136], ["N", 0.5002, 0.834, 0.0154], ["N", 0.5062, 0.3399, 0.0121], ["N", 0.6703, 0.6681, 0.011], ["N", 0.8392, 0.9941, 0.0104], ["N", 0.6606, 0.1542, 0.0105], ["N", 0.8288, 0.496, 0.0096], ["N", 0.0122, 0.834, 0.0112], ["N", 0.9927, 0.3318, 0.0113], ["Ga", 0.1624, 0.6651, 0.0522], ["Ga", 0.3333, 0.9997, 0.0544], ["Ga", 0.1632, 0.1665, 0.0519], ["Ga", 0.335, 0.4972, 0.0518], ["Ga", 0.5035, 0.8357, 0.053], ["Ga", 0.5053, 0.3381, 0.0511], ["Ga", 0.6678, 0.667, 0.0494], ["Ga", 0.8344, 0.9997, 0.0492], ["Ga", 0.6677, 0.1666, 0.0495], ["Ga", 0.8327, 0.4999, 0.0486], ["Ga", 0.9999, 0.833, 0.0498], ["Ga", 0.9973, 0.3331, 0.0497], ["N", 0.0, 0.5, 0.0634], ["N", 0.1667, 0.8333, 0.0634], ["N", 0.0, 0.0, 0.0634], ["N", 0.1667, 0.3333, 0.0634], ["N", 0.3333, 0.6667, 0.0634], ["N", 0.3333, 0.1667, 0.0634], ["N", 0.5, 0.5, 0.0634], ["N", 0.6667, 0.8333, 0.0634], ["N", 0.5, 0.0, 0.0634], ["N", 0.6667, 0.3333, 0.0634], ["N", 0.8333, 0.6667, 0.0634], ["N", 0.8333, 0.1667, 0.0634], ["Ga", 0.0, 0.5, 0.1017], ["Ga", 0.1667, 0.8333, 0.1017], ["Ga", 0.0, 0.0, 0.1017], ["Ga", 0.1667, 0.3333, 0.1017], ["Ga", 0.3333, 0.6667, 0.1017], ["Ga", 0.3333, 0.1667, 0.1017], ["Ga", 0.5, 0.5, 0.1017], ["Ga", 0.6667, 0.8333, 0.1017], ["Ga", 0.5, 0.0, 0.1017], ["Ga", 0.6667, 0.3333, 0.1017], ["Ga", 0.8333, 0.6667, 0.1017], ["Ga", 0.8333, 0.1667, 0.1017], ["N", 0.1667, 0.6667, 0.1142], ["N", 0.3333, 1.0, 0.1142], ["N", 0.1667, 0.1667, 0.1142], ["N", 0.3333, 0.5, 0.1142], ["N", 0.5, 0.8333, 0.1142], ["N", 0.5, 0.3333, 0.1142], ["N", 0.6667, 0.6667, 0.1142], ["N", 0.8333, 1.0, 0.1142], ["N", 0.6667, 0.1667, 0.1142], ["N", 0.8333, 0.5, 0.1142], ["N", 0.0, 0.8333, 0.1142], ["N", 1.0, 0.3333, 0.1142], ["Ga", 0.1667, 0.6667, 0.1525], ["Ga", 0.3333, 1.0, 0.1525], ["Ga", 0.1667, 0.1667, 0.1525], ["Ga", 0.3333, 0.5, 0.1525], ["Ga", 0.5, 0.8333, 0.1525], ["Ga", 0.5, 0.3333, 0.1525], ["Ga", 0.6667, 0.6667, 0.1525], ["Ga", 0.8333, 1.0, 0.1525], ["Ga", 0.6667, 0.1667, 0.1525], ["Ga", 0.8333, 0.5, 0.1525], ["Ga", 0.0, 0.8333, 0.1525], ["Ga", 1.0, 0.3333, 0.1525], ["N", 0.0, 0.5, 0.165], ["N", 0.1667, 0.8333, 0.165], ["N", 0.0, 0.0, 0.165], ["N", 0.1667, 0.3333, 0.165], ["N", 0.3333, 0.6667, 0.165], ["N", 0.3333, 0.1667, 0.165], ["N", 0.5, 0.5, 0.165], ["N", 0.6667, 0.8333, 0.165], ["N", 0.5, 0.0, 0.165], ["N", 0.6667, 0.3333, 0.165], ["N", 0.8333, 0.6667, 0.165], ["N", 0.8333, 0.1667, 0.165], ["Ga", 0.0, 0.5, 0.2033], ["Ga", 0.1667, 0.8333, 0.2033], ["Ga", 0.0, 0.0, 0.2033], ["Ga", 0.1667, 0.3333, 0.2033], ["Ga", 0.3333, 0.6667, 0.2033], ["Ga", 0.3333, 0.1667, 0.2033], ["Ga", 0.5, 0.5, 0.2033], ["Ga", 0.6667, 0.8333, 0.2033], ["Ga", 0.5, 0.0, 0.2033], ["Ga", 0.6667, 0.3333, 0.2033], ["Ga", 0.8333, 0.6667, 0.2033], ["Ga", 0.8333, 0.1667, 0.2033], ["N", 0.1667, 0.6667, 0.2159], ["N", 0.3333, 1.0, 0.2159], ["N", 0.1667, 0.1667, 0.2159], ["N", 0.3333, 0.5, 0.2159], ["N", 0.5, 0.8333, 0.2159], ["N", 0.5, 0.3333, 0.2159], ["N", 0.6667, 0.6667, 0.2159], ["N", 0.8333, 1.0, 0.2159], ["N", 0.6667, 0.1667, 0.2159], ["N", 0.8333, 0.5, 0.2159], ["N", 0.0, 0.8333, 0.2159], ["N", 1.0, 0.3333, 0.2159], ["H", 0.3333, 1.0, 0.2358], ["H", 0.1667, 0.1667, 0.2358], ["H", 0.3333, 0.5, 0.2358], ["H", 0.5, 0.8333, 0.2358], ["H", 0.6667, 0.6667, 0.2358], ["H", 0.6667, 0.1667, 0.2358], ["H", 0.8333, 0.5, 0.2358], ["H", 0.0, 0.8333, 0.2358], ["H", 1.0, 0.3333, 0.2358], ["O", 0.5595, 0.0129, 0.8998], ["Sr", 0.1253, 0.7853, 0.9423], ["Sr", 0.2016, 0.781, 0.6168], ["Sr", 0.7887, 0.4833, 0.933], ["Sr", 0.8496, 0.4657, 0.615], ["O", 0.2619, 0.8889, 0.7037], ["O", 0.8272, 0.1302, 0.9605], ["O", 0.6629, 0.2939, 0.6477], ["O", 0.5457, 0.8716, 0.6264], ["Sr", 0.2946, 0.259, 0.9476], ["O", 0.273, 0.8926, 0.8089], ["O", 0.0831, 0.2447, 0.7929], ["O", 0.2129, 0.6964, 0.7428], ["O", 0.6575, 0.6978, 0.7465], ["O", 0.6657, 0.5093, 0.7982], ["Sr", 0.4384, 0.6806, 0.8453], ["O", 0.343, 0.7876, 0.922], ["O", 0.5239, 0.9888, 0.7524], ["Sr", 0.228, 0.6729, 0.7921], ["O", 0.6842, 0.5034, 0.8928], ["Sr", 0.5114, 0.1299, 0.6119], ["O", 0.2499, 0.6534, 0.6527], ["O", 0.0045, 0.6877, 0.7147], ["Sr", 0.5792, 0.0402, 0.9465], ["Sr", 0.4721, 0.76, 0.7387], ["O", 0.1405, 0.8949, 0.5849], ["Sr", 0.4768, 0.462, 0.5989], ["O", 0.3527, 0.2505, 0.7661], ["O", 0.3891, 0.6803, 0.5867], ["Sr", 0.5377, 0.9864, 0.7983], ["Sr", 0.1837, 0.1338, 0.6104], ["O", 0.9434, 0.2099, 0.7483], ["O", 0.0329, 0.7532, 0.9014], ["Si", 0.5219, 0.8336, 0.5961], ["O", 0.1465, 0.9028, 0.7474], ["O", 0.2991, 0.0257, 0.6428], ["Sr", 0.7205, 0.1341, 0.7269], ["O", 0.5869, 0.1857, 0.8343], ["Sr", 0.7528, 0.2104, 0.8756], ["Sr", 0.9889, 0.2194, 0.674], ["Sr", 0.7153, 0.3247, 0.7888], ["O", 0.7244, 0.0905, 0.6625], ["Sr", 0.3704, 0.6221, 0.9496], ["O", 0.9029, 0.5387, 0.8458], ["O", 0.0728, 0.0251, 0.9628], ["Sr", 0.4249, 0.8905, 0.6699], ["Sr", 0.9274, 0.6651, 0.8083], ["O", 0.9827, 0.7035, 0.641], ["Sr", 0.4148, 0.1086, 0.7317], ["O", 0.2286, 0.3488, 0.5848], ["Sr", 0.4949, 0.5262, 0.9004], ["Sr", 0.6878, 0.7414, 0.7924], ["O", 0.1943, 0.3781, 0.9667], ["Sr", 0.9776, 0.3649, 0.8223], ["O", 0.6233, 0.2755, 0.9613], ["O", 0.5594, 0.1438, 0.6906], ["O", 0.444, 0.4681, 0.8537], ["O", 0.6066, 0.8258, 0.9645], ["Si", 0.4457, 0.8449, 0.8963], ["Sr", 0.1898, 0.4801, 0.6165], ["O", 0.8576, 0.7039, 0.9609], ["O", 0.9464, 0.9974, 0.699], ["Sr", 0.4346, 0.2582, 0.6669], ["Sr", 0.1944, 0.3132, 0.8667], ["O", 0.4889, 0.4899, 0.9607], ["Sr", 0.3552, 0.5336, 0.6791], ["O", 0.4879, 0.9502, 0.5828], ["O", 0.3981, 0.2173, 0.5854], ["O", 0.9723, 0.0435, 0.5837], ["Sr", 0.5706, 0.4499, 0.7437], ["Sr", 0.0131, 0.331, 0.9367], ["O", 0.0533, 0.5514, 0.5875], ["Sr", 0.1799, 0.2578, 0.7311], ["O", 0.6952, 0.3205, 0.7441], ["Sr", 0.3328, 0.3665, 0.8079], ["O", 0.4761, 0.7434, 0.7984], ["O", 0.7513, 0.599, 0.5849], ["O", 0.3523, 0.8165, 0.8696], ["O", 0.363, 0.3947, 0.6392], ["Sr", 0.0814, 0.9099, 0.6703], ["Si", 0.1601, 0.7924, 0.7276], ["Sr", 0.8391, 0.11, 0.6141], ["O", 0.9488, 0.0016, 0.6402], ["O", 0.9312, 0.9893, 0.7755], ["Si", 0.9377, 0.1429, 0.7768], ["O", 0.6658, 0.8469, 0.584], ["Sr", 0.903, 0.8203, 0.6064], ["O", 0.1383, 0.4143, 0.7034], ["Sr", 0.899, 0.8456, 0.7346], ["Sr", 0.6325, 0.4222, 0.846], ["O", 0.971, 0.4996, 0.7849], ["Sr", 0.8565, 0.7123, 0.8734], ["Sr", 0.0849, 0.5943, 0.8788], ["O", 0.8076, 0.1277, 0.7949], ["O", 0.9703, 0.3358, 0.6353], ["O", 0.252, 0.3689, 0.9124], ["Sr", 0.9596, 0.0444, 0.8297], ["O", 0.2085, 0.5083, 0.8344], ["O", 0.9441, 0.2007, 0.8583], ["Sr", 0.7377, 0.8826, 0.67], ["O", 0.9064, 0.3937, 0.9045], ["O", 0.3374, 0.8896, 0.9757], ["Si", 0.6998, 0.2196, 0.6718], ["O", 0.5279, 0.7547, 0.8938], ["Sr", 0.0301, 0.5544, 0.6739], ["Sr", 0.1903, 0.0364, 0.7875], ["Sr", 0.9766, 0.4604, 0.7375], ["O", 0.8354, 0.3214, 0.6897], ["O", 0.3936, 0.3338, 0.7072], ["O", 0.7106, 0.2837, 0.5846], ["O", 0.03, 0.54, 0.9614], ["O", 0.5233, 0.7728, 0.6935], ["Sr", 0.8339, 0.8992, 0.9455], ["O", 0.8439, 0.8011, 0.8312], ["Sr", 0.3435, 0.0199, 0.8489], ["O", 0.2156, 0.1434, 0.8343]]}, "structure_after_r2scan": {"lattice_angstrom": [[9.567, 5.524, 0.0], [-9.567, 5.524, 0.0], [0.0, 0.0, 51.091]], "sites_fractional": [["Ga", 0.0081, 0.5111, 0.5529], ["Ga", 0.1582, 0.8437, 0.5518], ["Ga", 0.9981, 0.0037, 0.5504], ["Ga", 0.1701, 0.3288, 0.5513], ["Ga", 0.3355, 0.6673, 0.5495], ["Ga", 0.3404, 0.1717, 0.5516], ["Ga", 0.5022, 0.5001, 0.5394], ["Ga", 0.668, 0.8356, 0.5474], ["Ga", 0.4968, 0.9926, 0.5481], ["Ga", 0.6749, 0.3274, 0.5523], ["Ga", 0.8186, 0.6507, 0.5509], ["Ga", 0.8348, 0.1679, 0.5432], ["N", 0.1725, 0.6772, 0.5382], ["N", 0.3344, 0.0028, 0.5376], ["N", 0.1711, 0.165, 0.5371], ["N", 0.3322, 0.4999, 0.536], ["N", 0.4994, 0.8297, 0.5354], ["N", 0.5098, 0.335, 0.5366], ["N", 0.6669, 0.6701, 0.535], ["N", 0.8314, 0.0001, 0.5348], ["N", 0.663, 0.1595, 0.5356], ["N", 0.8363, 0.4954, 0.5375], ["N", 0.9849, 0.8273, 0.5376], ["N", 0.0049, 0.3379, 0.5384], ["Ga", 0.1671, 0.6691, 0.4997], ["Ga", 0.3323, 0.9998, 0.4993], ["Ga", 0.1674, 0.166, 0.4992], ["Ga", 0.3304, 0.5003, 0.4976], ["Ga", 0.4996, 0.8328, 0.4979], ["Ga", 0.5011, 0.3296, 0.498], ["Ga", 0.6702, 0.6698, 0.4971], ["Ga", 0.8338, 0.9992, 0.4973], ["Ga", 0.6648, 0.1658, 0.4977], ["Ga", 0.8341, 0.4994, 0.4995], ["Ga", 0.9977, 0.8323, 0.4995], ["Ga", 0.0026, 0.3366, 0.4989], ["N", 0.0, 0.5, 0.4858], ["N", 0.1667, 0.8333, 0.4858], ["N", 0.0, 0.0, 0.4858], ["N", 0.1667, 0.3333, 0.4858], ["N", 0.3333, 0.6667, 0.4858], ["N", 0.3333, 0.1667, 0.4858], ["N", 0.5, 0.5, 0.4858], ["N", 0.6667, 0.8333, 0.4858], ["N", 0.5, 0.0, 0.4858], ["N", 0.6667, 0.3333, 0.4858], ["N", 0.8333, 0.6667, 0.4858], ["N", 0.8333, 0.1667, 0.4858], ["Ga", 0.0, 0.5, 0.4475], ["Ga", 0.1667, 0.8333, 0.4475], ["Ga", 0.0, 0.0, 0.4475], ["Ga", 0.1667, 0.3333, 0.4475], ["Ga", 0.3333, 0.6667, 0.4475], ["Ga", 0.3333, 0.1667, 0.4475], ["Ga", 0.5, 0.5, 0.4475], ["Ga", 0.6667, 0.8333, 0.4475], ["Ga", 0.5, 0.0, 0.4475], ["Ga", 0.6667, 0.3333, 0.4475], ["Ga", 0.8333, 0.6667, 0.4475], ["Ga", 0.8333, 0.1667, 0.4475], ["N", 0.1667, 0.6667, 0.435], ["N", 0.3333, 1.0, 0.435], ["N", 0.1667, 0.1667, 0.435], ["N", 0.3333, 0.5, 0.435], ["N", 0.5, 0.8333, 0.435], ["N", 0.5, 0.3333, 0.435], ["N", 0.6667, 0.6667, 0.435], ["N", 0.8333, 1.0, 0.435], ["N", 0.6667, 0.1667, 0.435], ["N", 0.8333, 0.5, 0.435], ["N", 0.0, 0.8333, 0.435], ["N", 1.0, 0.3333, 0.435], ["Ga", 0.1667, 0.6667, 0.3967], ["Ga", 0.3333, 1.0, 0.3967], ["Ga", 0.1667, 0.1667, 0.3967], ["Ga", 0.3333, 0.5, 0.3967], ["Ga", 0.5, 0.8333, 0.3967], ["Ga", 0.5, 0.3333, 0.3967], ["Ga", 0.6667, 0.6667, 0.3967], ["Ga", 0.8333, 1.0, 0.3967], ["Ga", 0.6667, 0.1667, 0.3967], ["Ga", 0.8333, 0.5, 0.3967], ["Ga", 0.0, 0.8333, 0.3967], ["Ga", 1.0, 0.3333, 0.3967], ["N", 0.0, 0.5, 0.3841], ["N", 0.1667, 0.8333, 0.3841], ["N", 0.0, 0.0, 0.3841], ["N", 0.1667, 0.3333, 0.3841], ["N", 0.3333, 0.6667, 0.3841], ["N", 0.3333, 0.1667, 0.3841], ["N", 0.5, 0.5, 0.3841], ["N", 0.6667, 0.8333, 0.3841], ["N", 0.5, 0.0, 0.3841], ["N", 0.6667, 0.3333, 0.3841], ["N", 0.8333, 0.6667, 0.3841], ["N", 0.8333, 0.1667, 0.3841], ["Ga", 0.0, 0.5, 0.3458], ["Ga", 0.1667, 0.8333, 0.3458], ["Ga", 0.0, 0.0, 0.3458], ["Ga", 0.1667, 0.3333, 0.3458], ["Ga", 0.3333, 0.6667, 0.3458], ["Ga", 0.3333, 0.1667, 0.3458], ["Ga", 0.5, 0.5, 0.3458], ["Ga", 0.6667, 0.8333, 0.3458], ["Ga", 0.5, 0.0, 0.3458], ["Ga", 0.6667, 0.3333, 0.3458], ["Ga", 0.8333, 0.6667, 0.3458], ["Ga", 0.8333, 0.1667, 0.3458], ["N", 0.1667, 0.6667, 0.3333], ["N", 0.3333, 1.0, 0.3333], ["N", 0.1667, 0.1667, 0.3333], ["N", 0.3333, 0.5, 0.3333], ["N", 0.5, 0.8333, 0.3333], ["N", 0.5, 0.3333, 0.3333], ["N", 0.6667, 0.6667, 0.3333], ["N", 0.8333, 1.0, 0.3333], ["N", 0.6667, 0.1667, 0.3333], ["N", 0.8333, 0.5, 0.3333], ["N", 0.0, 0.8333, 0.3333], ["N", 1.0, 0.3333, 0.3333], ["H", 0.3333, 1.0, 0.3133], ["H", 0.1667, 0.1667, 0.3133], ["H", 0.3333, 0.5, 0.3133], ["H", 0.5, 0.8333, 0.3133], ["H", 0.6667, 0.6667, 0.3133], ["H", 0.6667, 0.1667, 0.3133], ["H", 0.8333, 0.5, 0.3133], ["H", 0.0, 0.8333, 0.3133], ["H", 1.0, 0.3333, 0.3133], ["Ga", 0.996, 0.5016, 0.9964], ["Ga", 0.188, 0.8411, 0.0022], ["Ga", 0.014, 0.0014, 0.9977], ["Ga", 0.1655, 0.3453, 0.0002], ["Ga", 0.3321, 0.6682, 0.0093], ["Ga", 0.3352, 0.1751, 0.0093], ["Ga", 0.5045, 0.5035, 0.9955], ["Ga", 0.6595, 0.8307, 0.9986], ["Ga", 0.4791, 0.9868, 0.0032], ["Ga", 0.6599, 0.3214, 0.9959], ["Ga", 0.8355, 0.6691, 0.9965], ["Ga", 0.8316, 0.1569, 0.9962], ["N", 0.1622, 0.6631, 0.0139], ["N", 0.3326, 0.011, 0.0173], ["N", 0.1669, 0.1754, 0.0128], ["N", 0.3397, 0.5039, 0.0134], ["N", 0.5003, 0.8338, 0.0152], ["N", 0.505, 0.3398, 0.012], ["N", 0.6674, 0.6674, 0.011], ["N", 0.8383, 0.9939, 0.0106], ["N", 0.6601, 0.1541, 0.0107], ["N", 0.8263, 0.4955, 0.0101], ["N", 0.011, 0.833, 0.0112], ["N", 0.9913, 0.3319, 0.0113], ["Ga", 0.1626, 0.6649, 0.0519], ["Ga", 0.3332, 0.9999, 0.054], ["Ga", 0.1633, 0.167, 0.0514], ["Ga", 0.3351, 0.498, 0.0514], ["Ga", 0.5031, 0.8351, 0.0527], ["Ga", 0.5051, 0.3382, 0.0508], ["Ga", 0.6671, 0.6667, 0.0492], ["Ga", 0.834, 0.9995, 0.0492], ["Ga", 0.6675, 0.1663, 0.0494], ["Ga", 0.8322, 0.4998, 0.0487], ["Ga", 0.0, 0.8327, 0.0497], ["Ga", 0.9971, 0.3332, 0.0495], ["N", 0.0, 0.5, 0.0634], ["N", 0.1667, 0.8333, 0.0634], ["N", 0.0, 0.0, 0.0634], ["N", 0.1667, 0.3333, 0.0634], ["N", 0.3333, 0.6667, 0.0634], ["N", 0.3333, 0.1667, 0.0634], ["N", 0.5, 0.5, 0.0634], ["N", 0.6667, 0.8333, 0.0634], ["N", 0.5, 0.0, 0.0634], ["N", 0.6667, 0.3333, 0.0634], ["N", 0.8333, 0.6667, 0.0634], ["N", 0.8333, 0.1667, 0.0634], ["Ga", 0.0, 0.5, 0.1017], ["Ga", 0.1667, 0.8333, 0.1017], ["Ga", 0.0, 0.0, 0.1017], ["Ga", 0.1667, 0.3333, 0.1017], ["Ga", 0.3333, 0.6667, 0.1017], ["Ga", 0.3333, 0.1667, 0.1017], ["Ga", 0.5, 0.5, 0.1017], ["Ga", 0.6667, 0.8333, 0.1017], ["Ga", 0.5, 0.0, 0.1017], ["Ga", 0.6667, 0.3333, 0.1017], ["Ga", 0.8333, 0.6667, 0.1017], ["Ga", 0.8333, 0.1667, 0.1017], ["N", 0.1667, 0.6667, 0.1142], ["N", 0.3333, 1.0, 0.1142], ["N", 0.1667, 0.1667, 0.1142], ["N", 0.3333, 0.5, 0.1142], ["N", 0.5, 0.8333, 0.1142], ["N", 0.5, 0.3333, 0.1142], ["N", 0.6667, 0.6667, 0.1142], ["N", 0.8333, 1.0, 0.1142], ["N", 0.6667, 0.1667, 0.1142], ["N", 0.8333, 0.5, 0.1142], ["N", 0.0, 0.8333, 0.1142], ["N", 1.0, 0.3333, 0.1142], ["Ga", 0.1667, 0.6667, 0.1525], ["Ga", 0.3333, 1.0, 0.1525], ["Ga", 0.1667, 0.1667, 0.1525], ["Ga", 0.3333, 0.5, 0.1525], ["Ga", 0.5, 0.8333, 0.1525], ["Ga", 0.5, 0.3333, 0.1525], ["Ga", 0.6667, 0.6667, 0.1525], ["Ga", 0.8333, 1.0, 0.1525], ["Ga", 0.6667, 0.1667, 0.1525], ["Ga", 0.8333, 0.5, 0.1525], ["Ga", 0.0, 0.8333, 0.1525], ["Ga", 1.0, 0.3333, 0.1525], ["N", 0.0, 0.5, 0.165], ["N", 0.1667, 0.8333, 0.165], ["N", 0.0, 0.0, 0.165], ["N", 0.1667, 0.3333, 0.165], ["N", 0.3333, 0.6667, 0.165], ["N", 0.3333, 0.1667, 0.165], ["N", 0.5, 0.5, 0.165], ["N", 0.6667, 0.8333, 0.165], ["N", 0.5, 0.0, 0.165], ["N", 0.6667, 0.3333, 0.165], ["N", 0.8333, 0.6667, 0.165], ["N", 0.8333, 0.1667, 0.165], ["Ga", 0.0, 0.5, 0.2033], ["Ga", 0.1667, 0.8333, 0.2033], ["Ga", 0.0, 0.0, 0.2033], ["Ga", 0.1667, 0.3333, 0.2033], ["Ga", 0.3333, 0.6667, 0.2033], ["Ga", 0.3333, 0.1667, 0.2033], ["Ga", 0.5, 0.5, 0.2033], ["Ga", 0.6667, 0.8333, 0.2033], ["Ga", 0.5, 0.0, 0.2033], ["Ga", 0.6667, 0.3333, 0.2033], ["Ga", 0.8333, 0.6667, 0.2033], ["Ga", 0.8333, 0.1667, 0.2033], ["N", 0.1667, 0.6667, 0.2159], ["N", 0.3333, 1.0, 0.2159], ["N", 0.1667, 0.1667, 0.2159], ["N", 0.3333, 0.5, 0.2159], ["N", 0.5, 0.8333, 0.2159], ["N", 0.5, 0.3333, 0.2159], ["N", 0.6667, 0.6667, 0.2159], ["N", 0.8333, 1.0, 0.2159], ["N", 0.6667, 0.1667, 0.2159], ["N", 0.8333, 0.5, 0.2159], ["N", 0.0, 0.8333, 0.2159], ["N", 1.0, 0.3333, 0.2159], ["H", 0.3333, 1.0, 0.2358], ["H", 0.1667, 0.1667, 0.2358], ["H", 0.3333, 0.5, 0.2358], ["H", 0.5, 0.8333, 0.2358], ["H", 0.6667, 0.6667, 0.2358], ["H", 0.6667, 0.1667, 0.2358], ["H", 0.8333, 0.5, 0.2358], ["H", 0.0, 0.8333, 0.2358], ["H", 1.0, 0.3333, 0.2358], ["O", 0.5496, 0.9941, 0.9002], ["Sr", 0.1007, 0.7783, 0.9422], ["Sr", 0.1769, 0.778, 0.6176], ["Sr", 0.7702, 0.48, 0.9323], ["Sr", 0.8332, 0.4644, 0.615], ["O", 0.2256, 0.8772, 0.7035], ["O", 0.8258, 0.1296, 0.9608], ["O", 0.6389, 0.2995, 0.6481], ["O", 0.5327, 0.842, 0.6274], ["Sr", 0.2762, 0.2501, 0.9482], ["O", 0.2188, 0.8699, 0.8088], ["O", 0.0384, 0.2356, 0.7929], ["O", 0.1669, 0.6843, 0.7427], ["O", 0.6111, 0.6847, 0.7469], ["O", 0.6187, 0.4876, 0.7965], ["Sr", 0.3876, 0.6588, 0.846], ["O", 0.3173, 0.7961, 0.9232], ["O", 0.4817, 0.9777, 0.7533], ["Sr", 0.1774, 0.6547, 0.7914], ["O", 0.6345, 0.4537, 0.8915], ["Sr", 0.4967, 0.127, 0.6128], ["O", 0.2224, 0.6485, 0.6527], ["O", 0.9641, 0.6782, 0.713], ["Sr", 0.5761, 0.037, 0.9465], ["Sr", 0.4278, 0.7492, 0.7386], ["O", 0.1321, 0.8982, 0.5842], ["Sr", 0.4607, 0.4607, 0.6], ["O", 0.3068, 0.2335, 0.7657], ["O", 0.3819, 0.674, 0.5859], ["Sr", 0.4914, 0.9658, 0.7994], ["Sr", 0.1691, 0.1327, 0.6109], ["O", 0.9004, 0.1944, 0.7479], ["O", 0.9762, 0.7314, 0.9034], ["Si", 0.5147, 0.8234, 0.5965], ["O", 0.1019, 0.8925, 0.746], ["O", 0.2764, 0.0195, 0.6423], ["Sr", 0.6776, 0.1168, 0.7267], ["O", 0.532, 0.1629, 0.8318], ["Sr", 0.7171, 0.2132, 0.8769], ["Sr", 0.9576, 0.2102, 0.6741], ["Sr", 0.668, 0.3003, 0.787], ["O", 0.6915, 0.0886, 0.6585], ["Sr", 0.3782, 0.6381, 0.9477], ["O", 0.8524, 0.5153, 0.8453], ["O", 0.0681, 0.0176, 0.9631], ["Sr", 0.3912, 0.8838, 0.6703], ["Sr", 0.8756, 0.6436, 0.8076], ["O", 0.9585, 0.7018, 0.6401], ["Sr", 0.3741, 0.0979, 0.7318], ["O", 0.2172, 0.3489, 0.5851], ["Sr", 0.4472, 0.4859, 0.8981], ["Sr", 0.6335, 0.7174, 0.7927], ["O", 0.1909, 0.3872, 0.9662], ["Sr", 0.9289, 0.3475, 0.8226], ["O", 0.6205, 0.2722, 0.9617], ["O", 0.528, 0.1337, 0.6894], ["O", 0.3955, 0.4457, 0.8521], ["O", 0.6091, 0.8283, 0.9641], ["Si", 0.4158, 0.8341, 0.8972], ["Sr", 0.1749, 0.4792, 0.6172], ["O", 0.8474, 0.7006, 0.9616], ["O", 0.909, 0.9877, 0.698], ["Sr", 0.4072, 0.2524, 0.6675], ["Sr", 0.1398, 0.2901, 0.8662], ["O", 0.481, 0.4863, 0.9603], ["Sr", 0.3271, 0.5266, 0.68], ["O", 0.4895, 0.9486, 0.5842], ["O", 0.3879, 0.218, 0.5859], ["O", 0.9626, 0.0465, 0.5828], ["Sr", 0.5268, 0.4362, 0.7445], ["Sr", 0.0036, 0.3327, 0.9366], ["O", 0.0412, 0.5518, 0.5874], ["Sr", 0.1389, 0.2441, 0.7312], ["O", 0.65, 0.3054, 0.7425], ["Sr", 0.2846, 0.3424, 0.8072], ["O", 0.4201, 0.7169, 0.7989], ["O", 0.743, 0.596, 0.5841], ["O", 0.326, 0.8151, 0.8705], ["O", 0.3406, 0.3912, 0.6396], ["Sr", 0.0474, 0.9018, 0.6708], ["Si", 0.1173, 0.7812, 0.7268], ["Sr", 0.8248, 0.1141, 0.6133], ["O", 0.9287, 0.002, 0.6396], ["O", 0.8893, 0.9768, 0.7759], ["Si", 0.8942, 0.1301, 0.7768], ["O", 0.6595, 0.8398, 0.584], ["Sr", 0.8824, 0.8204, 0.6063], ["O", 0.1071, 0.4083, 0.7029], ["Sr", 0.8528, 0.8352, 0.7342], ["Sr", 0.5811, 0.3956, 0.8432], ["O", 0.9219, 0.481, 0.7843], ["Sr", 0.802, 0.6751, 0.873], ["Sr", 0.0496, 0.585, 0.8772], ["O", 0.7615, 0.1123, 0.7944], ["O", 0.9528, 0.3366, 0.6352], ["O", 0.2111, 0.3242, 0.9112], ["Sr", 0.9043, 0.0197, 0.8294], ["O", 0.1508, 0.4969, 0.8401], ["O", 0.8911, 0.1792, 0.8574], ["Sr", 0.7005, 0.8763, 0.6676], ["O", 0.8915, 0.3906, 0.9042], ["O", 0.3378, 0.8824, 0.9762], ["Si", 0.6698, 0.2141, 0.671], ["O", 0.4665, 0.7146, 0.8971], ["Sr", 0.0024, 0.5437, 0.674], ["Sr", 0.142, 0.0159, 0.7869], ["Sr", 0.9307, 0.4458, 0.7368], ["O", 0.8044, 0.3074, 0.6898], ["O", 0.3535, 0.321, 0.7072], ["O", 0.7, 0.276, 0.5849], ["O", 0.0145, 0.5375, 0.9616], ["O", 0.4944, 0.771, 0.6938], ["Sr", 0.8352, 0.8965, 0.944], ["O", 0.7873, 0.7736, 0.8318], ["Sr", 0.2933, 0.0023, 0.8479], ["O", 0.163, 0.1221, 0.8334]]}, "definitions": "The barrier for holes is the channel's valence edge less the insulator's, and that for electrons is the insulator's conduction edge less the channel's. By our own rule, the glass's valence edge passes over one filled level for every 20 anions, which in oxides usually puts it 0.2 to 0.7 eV under the highest, and with nitrogen can put it further. Its conduction edge passes over up to as many empty levels that are spread over fewer than ten atoms.", "run_times": ["r²SCAN and HSE06 on the channel's crystal (4 atoms): 11 s on 16 vCPUs (Intel Xeon).", "melt, quench and vibrations of the glass with PET-MAD, 6 runs (103 atoms): 1,619 to 1,664 s each on 4 vCPUs (AMD EPYC).", "r²SCAN relaxation of the glass in the DFT code, 6 runs (103 atoms): 164 to 720 s each on 16 vCPUs (AMD EPYC, Intel Xeon).", "levels of the glass in the DFT code, once with HSE06 and twice with dielectric-dependent PBE0, 6 runs (103 atoms): 266 to 634 s each on 16 vCPUs (AMD EPYC, Intel Xeon).", "melt and quench of the insulator on the channel with PET-MAD, 10 runs (284 atoms): 746 to 1,723 s each on 16 vCPUs (AMD EPYC, Intel Xeon).", "r²SCAN relaxation of the stack in the DFT code, 10 runs (374 atoms): 569 to 1,271 s each on 16 vCPUs (AMD EPYC, Intel Xeon)."]}